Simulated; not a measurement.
{"formula": "Ag2GaAlS4", "space_group": "I-4", "property": "Seebeck coefficient against doping and temperature", "of": {"carriers": "holes"}, "method": {"name": "Boltzmann equation at a constant relaxation time, on r²SCAN's bands with spin–orbit coupling", "program": "The DFT code and BoltzTraP2 26.3.1"}, "notes": ["BoltzTraP2 interpolated the bands from 173 k-points that symmetry leaves distinct, and misses further points near the edges by about 1 meV.", "Each mass is that of one parabolic band with as many holes and the same conductivity or Seebeck coefficient.", "The values without an axis are for grains of all orientations side by side.", "While one sign of carrier conducts, the coefficient depends on how the relaxation time changes with energy, and not on its length. The second set of values has scattering in proportion to the density of states, which in doped crystals missed measurements by more, nearly always falling short, and sometimes had the wrong sign.", "Doping only moves the Fermi level in the static crystal's bands, which is crude at 10²¹ per cm³. Phonon drag and polarons are left out, and whether the crystal can be so doped or so heated isn't calculated.", "The remaining notes are on the crystal's structure and ground state.", "r²SCAN puts Cu's and Ag's filled d levels too high, so such a compound's gap is typically 0.6 to 1.1 eV too narrow, and can close."], "caution": "Some of these results are doubtful; see the notes after them.", "structure": {"cell": {"a": 5.745, "c": 10.36}, "sites": [["Ag", "2a", 0, 0, 0], ["Ag", "2c", 0, 0.5, 0.25], ["Ga", "2b", 0, 0, 0.5], ["Al", "2d", 0, 0.5, 0.75], ["S", "8g", 0.2078, 0.2514, 0.6262]], "relaxed_in": "r²SCAN", "starting_structure": "a calculated one from the Open Quantum Materials Database"}, "values": {"net_doping_per_cm3": [1e+18, 1e+19, 1e+20, 1e+21], "seebeck_coefficient_microvolt_per_K": {"300 K": [689, 492, 306, 147], "600 K": [782, 584, 387, 192], "900 K": [811, 613, 414, 215]}, "seebeck_coefficient_with_scattering_by_density_of_states_microvolt_per_K": {"300 K": [522, 326, 149, 73], "600 K": [693, 495, 303, 148], "900 K": [766, 568, 372, 189]}, "seebeck_coefficient_by_axis_microvolt_per_K": {"a": {"300 K": [716, 518, 327, 154], "600 K": [791, 593, 395, 197], "900 K": [816, 618, 420, 220]}, "c": {"300 K": [640, 444, 264, 125], "600 K": [758, 560, 363, 175], "900 K": [794, 596, 398, 201]}}, "conductivity_over_relaxation_time_1e18_per_ohm_m_s": {"300 K": [0.017, 0.17, 1.6, 14], "600 K": [0.012, 0.12, 1.2, 11], "900 K": [0.0098, 0.098, 0.97, 9.1]}, "conductivity_over_relaxation_time_by_axis_1e18_per_ohm_m_s": {"a": {"300 K": [0.016, 0.16, 1.6, 15], "600 K": [0.013, 0.13, 1.3, 12], "900 K": [0.011, 0.11, 1.1, 11]}, "c": {"300 K": [0.018, 0.17, 1.6, 11], "600 K": [0.0096, 0.095, 0.93, 8.0], "900 K": [0.0071, 0.071, 0.7, 6.3]}}, "fermi_level_below_the_valence_band_top_eV": {"300 K": [-0.12, -0.06, 0.0, 0.08], "600 K": [-0.33, -0.21, -0.09, 0.04], "900 K": [-0.56, -0.38, -0.2, -0.01]}, "conductivity_mass_in_electron_masses": {"300 K": [1.7, 1.7, 1.8, 2.1], "600 K": [2.3, 2.3, 2.4, 2.6], "900 K": [2.9, 2.9, 2.9, 3.1]}, "seebeck_mass_in_electron_masses": {"300 K": [4.5, 4.6, 5.0, 5.9], "600 K": [4.7, 4.7, 4.7, 4.5], "900 K": [3.9, 3.9, 3.9, 3.6]}, "highest_power_factor_over_relaxation_time_1e10_W_per_m_K2_s": {"300 K": 29, "600 K": 41, "900 K": 42}, "doping_at_that_power_factor_per_cm3": {"300 K": 9e+20, "600 K": 1e+21, "900 K": 1e+21}, "seebeck_coefficient_at_that_power_factor_microvolt_per_K": {"300 K": 152, "600 K": 192, "900 K": 215}, "gap_of_these_bands_eV": 2.03}, "ground_state": {"method": "r²SCAN", "program": "dft", "energy_above_hull_meV_per_atom": 1, "magnetic_order": "none"}, "notes_on_the_results": {"notes": ["The bands have a gap of 2.03 eV, against a gap of 2.04 eV without spin–orbit coupling.", "Within 0.3 eV of their top, the valence bands have maxima at Γ (one valley), at a point near k = (0.57, 0, 0.01) (4 valleys, 0.07 eV lower), at Γ (one valley, 0.27 eV lower) and at Γ (one valley, 0.29 eV lower). Here k is in the reciprocal axes of the conventional cell. Valleys with a barrier of under 15 meV between them count as one.", "The highest power factor is sought among the dopings of 10¹⁷ to 10²¹ per cm³ that give the coefficient the carriers' own sign, and leave the Fermi level within 0.5 eV of the gap. At 600 and 900 K it is still rising at one of those limits."], "on_the_method": {"known_error": "In our only tests with gaps over 1 eV in r²SCAN, on three oxides and TiCoSb, whose gaps reach 2.2 eV, it fell short of all 14 measured coefficients, typically by a third."}}, "run_times": {"this_property": ["r²SCAN+SOC single point with band energies, 3 runs (8 atoms, 4×4×4 k-mesh): from 14 s (bands at 39 k-points) to 24 s (bands at 119 k-points) on 16 vCPUs (AMD EPYC), summing to 52 s.", "BoltzTraP2, band interpolation and Boltzmann transport (8 atoms, 14 bands, 173 irreducible k-points): 5 s on 4 vCPUs (AMD EPYC).", "BoltzTraP2, band interpolation and search for valleys (8 atoms, 14 bands, 173 irreducible k-points): 3 s on 4 vCPUs (AMD EPYC).", "Together these used 14 vCPU-minutes."]}}